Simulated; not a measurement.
{"formula": "CsNaSeO4", "space_group": "P6_3", "property": "effective masses", "method": {"name": "r²SCAN without spin–orbit coupling or phonons, as the bare bands' conductivity masses, averaged over each edge's carriers at 300 K", "program": "The DFT code and BoltzTraP2 26.3.1", "known_error": "We have no test on bands as narrow as its holes', whose masses depend strongly on the functional, and whose real carriers often hop as small polarons, while in our tests the electrons' masses of 12 semiconductors were 8% off HSE06's."}, "notes": ["A carrier's mass is the harmonic mean over directions.", "The distance to the next band is the least at one k-point, among the states within 0.1 eV of the edge.", "Values are capped at 50 mₑ. A heavier mass is only rough, and the interpolation's noise can make it far too light.", "The remaining notes are on the crystal's structure and ground state.", "The gap in r²SCAN is typically 20 to 30% too narrow, by our tests."], "values": {"electron_mass_mₑ": 0.56, "electron_masses_by_direction_mₑ": {"in the ab plane": 0.56, "along c": 0.57}, "electron_density_of_states_mass_mₑ": 0.55, "effective_density_of_conduction_states_at_300_K_per_cm3": 1e+19, "conduction_bottom_at": "Γ", "distance_to_the_next_conduction_band_eV": 1.08, "hole_mass_mₑ": 18, "hole_masses_by_direction_mₑ": {"in the ab plane": "over 50", "along c": 7.0}, "hole_density_of_states_mass_mₑ": 25, "effective_density_of_valence_states_at_300_K_per_cm3": 3.2e+21, "valence_top_at": "M", "distance_to_the_next_valence_band_eV": 0.0}, "structure": {"cell": {"a": 5.803, "c": 9.806}, "sites": [["Cs", "2a", 0, 0, 0], ["Na", "2b", "1/3", "2/3", 0.1939], ["Se", "2b", "1/3", "2/3", 0.799], ["O", "2b", "1/3", "2/3", 0.9669], ["O", "6c", 0.0734, 0.3902, 0.7447]], "relaxed_in": "r²SCAN", "starting_structure": "a calculated one from the Open Quantum Materials Database"}, "ground_state": {"method": "r²SCAN", "program": "dft", "energy_above_hull_meV_per_atom": 20, "magnetic_order": "none"}, "notes_on_the_results": {"notes": ["Holes, whose edge lies at M: 94 mₑ in the ab plane and 6.96 along c, with a harmonic mean of 18.2. Their density-of-states mass, with all bands and valleys, is 25.4 mₑ. At the edge's own wavevector, the next band lies 0.09 eV lower. Among the states within 0.1 eV of the edge, that vertical distance falls to zero."]}, "run_times": {"this_property": ["r²SCAN single point with band energies (14 atoms, 48 k-points, bands at 27 k-points): 23 s on 4 vCPUs (Intel Xeon).", "r²SCAN single point with band energies, 4 runs (14 atoms, 48 k-points): from 12 s (bands at 73 k-points) to 30 s (bands at 320 k-points) on 16 vCPUs (Intel Xeon), summing to 85 s.", "BoltzTraP2, band interpolation and Boltzmann transport (14 atoms, 7 bands, 173 irreducible k-points): 5 s on 4 vCPUs (AMD EPYC).", "Together these used 25 vCPU-minutes."]}}